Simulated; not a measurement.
{"formula": "LaTiO3", "space_group": "R-3c", "property": "orbital make-up of the electronic states", "method": {"name": "r²SCAN+U (U = 1.4 eV on Ti), with Löwdin's projections of the states", "program": "our DFT code", "known_error": "In our tests on eleven compounds of Cr to Ni, VASP's U, which acts on other orbitals than our DFT code's, gave the d states 1 to 9 points more of the valence edge, in one made the lowest empty state another band's, and moved the d states' centre up by up to 0.4 eV and the anion's p down by up to 0.6 in the five where those were compared, while another choice of orbitals often changes a share by 10 to 60% of itself."}, "notes": ["Our DFT code projects the states on free atoms' orbitals, made orthogonal by Löwdin's method, and our own script averages over energy, so counts and shares are approximate.", "A shell's centre is the mean energy of the middle 80% of its filled states, over all its element's atoms, and its marks are the means around their 10% and 90% points. Its count includes its share of the bonds, so a formally empty shell has one too.", "What a shell has below the lowest energy that is counted, as in the 2s bands of N, O and F, is left out, so its count can be short.", "Energies are from the valence-band top, and states are counted down to −12 eV. A shell may have gaps between its marks, so its centre is a mean and needn't be a level. Weight in a distant band can pull a mark far out, and the centre too.", "The U lowers the filled states of the shell that it acts on and raises the empty ones, so these figures depend on its size.", "The shares of the highest filled and the lowest empty state are means over any states that are degenerate with them. Those within 0.3 eV can differ, since a flatter band nearby can outweigh that state.", "The rest of the states lies in shells that aren't named, such as most elements' outer s, or in no orbital, as between the atoms. Most metals' empty p shells aren't projected on, so their neighbours' counts and shares take in part of that weight.", "The d shell of La is wide enough to take in part of the neighbours' states, so its weight in the filled states can be too high.", "The f shell of La is empty in the free atom, so its count is mixed in from other states, and its weight in the filled states depends much on the projection.", "r²SCAN puts the empty f levels of La too low, so their share of the lowest empty states can be too high.", "The remaining notes are on the crystal's structure and ground state.", "r²SCAN+U can choose the wrong magnetic order, or give one to a crystal that really has none.", "A U can give moments to a compound with one d electron that really has none, as it does the metal SrVO₃, and VO₂, whose ions really pair.", "With a U, an order of the d orbitals can distort a crystal far more than it really does."], "caution": "The crystal's structure or ground state is in some doubt; see the notes after the results.", "values": {"filled_shells": {"La 5d": {"electrons_per_atom": 1.2, "centre_eV": -5.33, "lower_mark_eV": -6.6, "upper_mark_eV": -3.5}, "La 4f": {"electrons_per_atom": 0.2, "centre_eV": -4.2, "lower_mark_eV": -5.9, "upper_mark_eV": -1.0}, "Ti 3d": {"electrons_per_atom": 2.1, "centre_eV": -3.64, "lower_mark_eV": -6.3, "upper_mark_eV": -0.1}, "O 2p": {"electrons_per_atom": 4.9, "centre_eV": -4.88, "lower_mark_eV": -6.4, "upper_mark_eV": -3.5}}, "shares_within_0.3_eV_of_the_valence_band_top_percent": {"Ti 3d": 76, "O 2p": 15, "La 5d": 4, "La 4f": 3, "the rest": 2}, "shares_within_0.3_eV_of_the_conduction_band_bottom_percent": {"Ti 3d": 81, "La 5d": 8, "La 4f": 5, "O 2p": 4, "the rest": 1}, "shares_of_the_highest_filled_state_percent": {"Ti 3d": 74, "O 2p": 16, "La 4f": 3, "La 5d": 1, "the rest": 6}, "shares_of_the_lowest_empty_state_percent": {"Ti 3d": 88, "La 5d": 8, "O 2p": 2, "La 4f": 1, "the rest": 1}}, "structure": {"cell": {"a": 5.744, "c": 13.131}, "sites": [["La", "6a", 0, 0, 0.25], ["Ti", "6b", 0, 0, 0], ["O", "18e", 0.4198, 0, 0.25]], "relaxed_in": "r²SCAN+U (U = 1.4 eV on Ti)", "starting_structure": "a calculated one from the Open Quantum Materials Database"}, "ground_state": {"method": "r²SCAN+U", "program": "our DFT code", "energy_above_hull_meV_per_atom": 11, "magnetic_order": "antiferromagnetic"}, "notes_on_the_results": {"notes": ["The remaining notes are on the crystal's structure and ground state.", "The crystal's relaxation began in space group Imma with 10 atoms in the primitive cell, and didn't keep that symmetry, though it ended within 0.03 Å of some that it had lacked.", "The crystal lies 11 meV per atom above another structure of this formula, a measured one (COD 1532652) in space group Pnma.", "Against the structure on which the magnetic orders were first compared, the lowest one's relaxation strains the crystal by up to 3.9% and shifts atoms by up to 0.34 Å.", "The electrons with a U may settle in several states, and this is the lowest that a search found in this cell."]}, "run_times": {"this_property": ["Our DFT code, r²SCAN+U single point with density of states (20 atoms, 100 k-points, 700-point k-mesh for the density of states, spin-polarised): 3.5 min on 16 vCPUs (AMD EPYC)."]}}